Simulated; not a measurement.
{"formula": "LaPtAg", "space_group": "Pmma", "property": "orbital make-up of the electronic states", "method": {"name": "r²SCAN, with Löwdin's projections of the states", "program": "our DFT code", "known_error": "In our tests on 61 crystals, our DFT code and VASP agreed within 0.05 eV on a centre and 1 point on a share nine times in ten, but another choice of orbitals often changes a share by 10 to 60% of itself, and typically moves a centre by 0.1 eV, or by 0.3 for an early metal's d and 0.7 for a metal's p."}, "notes": ["Our DFT code projects the states on free atoms' orbitals, made orthogonal by Löwdin's method, and our own script averages over energy, so counts and shares are approximate.", "A shell's centre is the mean energy of the middle 80% of its filled states, over all its element's atoms, and its marks are the means around their 10% and 90% points. Its count includes its share of the bonds, so a formally empty shell has one too.", "Energies are from the Fermi level, and states are counted down to −12 eV, or −17 for La 5d. A shell may have gaps between its marks, so its centre is a mean and needn't be a level. Weight in a distant band can pull a mark far out, and the centre too.", "Densities of states are of both spins, and are converged to about 5%, except beside narrow peaks and in dips. Those at the Fermi level are averaged over about 0.1 eV, so beside a steep edge they take in its tail.", "The rest of the states lies in shells that aren't named, such as most elements' outer s, or in no orbital, as between the atoms. Most metals' empty p shells aren't projected on, so their neighbours' counts and shares take in part of that weight.", "The d shell of La is wide enough to take in part of the neighbours' states, so its weight in the filled states and at the Fermi level can be too high.", "The f shell of La is empty in the free atom, so its count is mixed in from other states, and its weight in the filled states and at the Fermi level depends much on the projection.", "These states are calculated without spin–orbit coupling, which would split Pt 5d."], "caution": "The crystal's structure or ground state is in some doubt; see the notes after the results.", "structure": {"cell": {"a": 4.454, "b": 3.769, "c": 8.595}, "sites": [["La", "2e", 0.25, 0, 0.2088], ["Pt", "2f", 0.25, 0.5, 0.9016], ["Ag", "2f", 0.25, 0.5, 0.5859]], "relaxed_in": "r²SCAN", "starting_structure": "a calculated one from the Alexandria database"}, "values": {"filled_shells": {"La 5d": {"electrons_per_atom": 2.0, "centre_eV": -2.88, "lower_mark_eV": -5.3, "upper_mark_eV": -0.4}, "La 4f": {"electrons_per_atom": 0.2, "centre_eV": -2.41, "lower_mark_eV": -4.7, "upper_mark_eV": -0.3}, "Pt 5d": {"electrons_per_atom": 9.0, "centre_eV": -3.24, "lower_mark_eV": -4.8, "upper_mark_eV": -1.8}, "Ag 4d": {"electrons_per_atom": 9.8, "centre_eV": -4.86, "lower_mark_eV": -5.7, "upper_mark_eV": -3.6}}, "states_at_the_fermi_level_per_eV_per_atom": 0.61, "mean_states_per_eV_per_atom_in_ranges_from_the_fermi_level": {"−1.5 to 0 eV": 0.4, "−0.3 to 0 eV": 0.45, "0 to 0.3 eV": 0.74, "0 to 1.5 eV": 0.71}, "shares_at_the_fermi_level_percent": {"La 5d": 51, "Pt 5d": 10, "La 4f": 5, "Ag 4d": 2, "the rest": 32}, "states_at_the_fermi_level_per_eV_per_atom_of_its_element": {"La 5d": 0.93, "La 4f": 0.094, "Pt 5d": 0.19, "Ag 4d": 0.033}}, "ground_state": {"method": "r²SCAN", "program": "our DFT code", "energy_above_hull_meV_per_atom": 67, "magnetic_order": "none"}, "notes_on_the_results": {"notes": ["Within 1.5 eV of the Fermi level the density of states, per eV and atom and averaged over about 0.1 eV, is highest (1.29) at the upper end of that range. Within 1.5 eV of the Fermi level it is lowest (0.22) at −0.60 eV.", "The remaining notes are on the crystal's structure and ground state.", "The crystal lies 67 meV per atom above another structure of this formula, one built by analogy with a form of LaPtGa, in space group Pnma."]}, "run_times": {"this_property": ["Our DFT code, r²SCAN single point with density of states (6 atoms, 320 k-points, 2,040-point k-mesh for the density of states): 29 s on 16 vCPUs (Intel Xeon)."]}}